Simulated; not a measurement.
{"film": "amorphous InGaZnO₄", "defect": "one added H", "method": "Plane-wave PAW DFT in VASP 6.6.1, with the potentials In_d, Ga_d_GW, Zn, O and H, at 450 eV, in a periodic amorphous cell of about 72 metal atoms, made self-consistent at the one k-point (¼, ¼, ¼). Each run begins with a rough one in PBEsol, which in a charged cell gives a BRMIX warning, as it starts from neutral atoms. Every run is a single point at a structure that r²SCAN relaxed in our DFT code, in a cell that a learned potential had quenched. A defect's structure is a minimum from a search about one site. It needn't be the lowest there, nor its charge the stable one. The cell has one defect for about 100 O, and a uniform background cancels any charge. Its O are matched to the perfect film's by the least movement, which also names any vacant site, and a distance from the defect is from the nearest of that site and its H. r²SCAN and LAK are meta-GGAs, and HSE06 is a screened hybrid. A shift is a core electron's binding energy, as XPS sees it, less its element's mean in the perfect cell. An initial-state shift has no hole, and is that of the depth of r²SCAN's 1s level, for the metals too. A shift with the hole comes from the cost in total energy of taking an electron from one atom's O 1s, In 3d, Ga 2p or Zn 2p shell and out of the cell, while the valence electrons relax, without spin, and the atoms and the other core electrons are held. That cost less the 1s level's depth is set against its mean over eight O, or two atoms of that metal, drawn at random from the perfect cell, and the difference is added to the initial-state shift. A defect's cell is aligned with the perfect one on the levels of the half of the atoms that lie furthest from the defect. The atoms described are any hydroxyl's O, the nearest metal to any H on metal and, where electrons are trapped, the nearby metal or pair of metals whose spheres gain most s electrons in r²SCAN. Beside an H, those must also match the metals that hold the electrons in our DFT code. If that leaves no O or no metal, the most changed one is added, which is that within 4 Å whose 1s level the defect moves most, up or down. In, Ga and Zn count as bonded to O within 2.65, 2.35 and 2.5 Å, and to H within 2.45, 2.2 and 2.25, and H to O within 1.3.", "film's_making": "The film is modelled by 8 cubic, periodic and stoichiometric cells of 168 atoms, with no surface and no hydrogen of their own. A learned potential cooled each from a melt, at 10 K/ps from 1,900 to 700 K, at no pressure. r²SCAN relaxed the cells to zero pressure, though a cube keeps a shear stress of about 1 GPa, and aged them: it put a vacancy (neutral, and +2) or a proton at each O, or a hydride beside each metal atom, relaxed, undid that and relaxed again, and kept any form that was over 0.04 eV lower with no O–O or metal–metal bond. A wider search can still find lower ones. A sputtered or ALD film isn't made so, and its structure may differ.", "known_errors": "An initial-state shift can have the wrong sign beside a defect: in our first 450 or so defects, r²SCAN's hole added 0.4 to 1.0 eV at a hydroxyl, and took 0.3 to 1.0 eV from a metal with trapped electrons, 0.2 ± 0.1 from a hydride's metal and 0.1 ± 0.2 from an O beside a vacancy. Beside a charged defect that was alone, with no free carriers, the shifts would be roughly 0.2 eV higher for each positive charge and lower for each negative one, which can be 100% of them, and that isn't added. The few drawn atoms leave the zero of the shifts with a hole unsure by about 0.04 eV, or 8% of a shift of 0.5 eV. In five defects' cells, a cutoff of 600 eV or four k-points moved r²SCAN's shifts by at most 0.01 eV, or 2% of their mean size. Between gases, such shifts were within about 5% of those of PySCF with all electrons, though each metal had only two or three gases. No larger cell was tried, and no second code has repeated a film.", "lab_check": "Against hydroxyls' measured O 1s shifts in eight crystalline hydroxides and oxyhydroxides, r²SCAN's were 14% (0.16 eV) off on average, mostly too small, which passes our bar of 25%. LAK's and HSE06's were 12% off. In amorphous InGaZnO₄, ZnGa₂O₄ and ZnAl₂O₄, seven separations of O 1s from a metal's line, less the same in that metal's own oxide, were 92% (0.23 eV) off in r²SCAN, which misses that bar, though the sources themselves scatter by 0.1 to 0.3 eV. The shifts of metal–metal bonds in GaSe and InSe had the right sign and were 33% too small, but are too few for a test. No shift at a vacancy or a hydride was checked.", "series": "XPS shifts: added H atoms in amorphous InGaZnO₄", "cell": {"name": "cell 4, site 73", "atoms_with_no_defect": "In24 Ga24 Zn24 O96", "side_Å": 12.96, "film's_density_g/cm³": 5.84}, "charge": "−1", "hydrogen_is": "H on metal", "atoms_within_4_Å_of_the_defect_or_described_below,_by_their_numbers_in_this_cell,_xyz_in_Å": "H 168: 0.00 0.00 0.00; In 4: -0.01 0.43 1.78; Zn 65: -0.72 -1.86 -0.31; In 13: 0.83 0.16 -2.00; O 80: 1.06 -1.71 -1.14; O 93: -2.01 0.90 1.42; O 150: -0.86 1.41 -2.03; O 73: 0.75 2.37 1.13; O 135: -2.32 -1.05 -0.99; In 22: -2.46 1.00 -0.69; O 109: -1.00 -1.96 1.77; Zn 58: 1.88 -2.04 0.60; O 79: 2.02 -0.45 2.05; O 75: 2.20 1.63 -1.69; In 5: 2.62 2.65 0.21; O 142: -0.24 -3.76 0.01; O 111: 0.15 0.14 3.83; Zn 50: -2.88 -2.03 1.76", "about_this_form": ["This form came from a search for H on metal, which usually isn't the lowest at this charge: in r²SCAN a hydroxyl beside a metal–metal bond is often lower."], "atoms": [{"line": "O 1s of atom 80", "is": "the most changed O within 4 Å", "neighbours_(and_how_many_O_each_metal_has)": "Zn at 1.96 Å (4 O), Zn at 1.97 Å (4 O), In at 2.06 Å (4 O)", "from_the_defect_Å": 2.31, "in_the_perfect_film": "Zn at 1.96 Å (4 O), Zn at 1.99 Å (4 O), In at 2.09 Å (4 O), In at 2.30 Å (5 O)", "moved_from_there_Å": 1.4, "initial-state_shift_in_r²SCAN_eV": -0.49, "of_which_the_change_from_the_perfect_film_eV": -0.9, "shift_with_the_hole_eV": {"r²SCAN": -0.8, "LAK": -0.87, "HSE06": -0.83}}, {"line": "In 3d of atom 4", "is": "the nearest metal to an H on metal", "neighbours": "O at 2.07, 2.09, 2.18, 2.23 and 2.59 Å; H at 1.83 Å; nearest metal Ga at 3.11 Å", "from_the_defect_Å": 1.83, "in_the_perfect_film": "O at 2.05, 2.11, 2.14, 2.17 and 2.30 Å; nearest metal Zn at 3.07 Å", "moved_from_there_Å": 0.15, "initial-state_shift_in_r²SCAN_eV": -0.35, "of_which_the_change_from_the_perfect_film_eV": -0.27, "shift_with_the_hole_eV": {"r²SCAN": -0.51, "LAK": -0.49, "HSE06": -0.53}}], "other_atoms_within_4_Å": {"columns": "the atom (and its neighbours), its distance from the defect in Å, its initial-state shift in r²SCAN, and the change in that from the perfect film, in eV", "rows": ["Zn 65 (4 O and 1 H, was 4 O) 2.02 -0.17 -0.13", "In 13 (4 O and 1 H, was 4 O) 2.17 0.32 -0.28", "O 93 (In3) 2.62 -0.81 -0.28", "O 150 (In2Ga) 2.62 -0.13 -0.11", "O 73 (In2Ga) 2.73 -0.47 -0.20", "O 135 (InGaZn) 2.74 -0.05 -0.15", "In 22 (5 O) 2.75 -0.15 0.05", "O 109 (InGaZn2, was GaZn2) 2.83 -0.26 -0.11", "Zn 58 (4 O) 2.84 -0.10 -0.11", "O 79 (InGa2Zn) 2.91 -0.11 -0.04", "O 75 (In3) 3.22 -0.52 -0.14", "In 5 (5 O) 3.73 -0.27 -0.04", "O 142 (GaZn3) 3.77 -0.38 -0.46", "O 111 (InGaZn) 3.84 -0.46 0.03", "Zn 50 (4 O) 3.94 0.06 -0.04"]}, "initial-state_shifts_in_r²SCAN_of_the_cell's_96_O": {"mean_change_from_the_perfect_film_of_the_10_within_4_Å_eV": -0.24, "greatest_eV": {"here": 0.83, "at_the_same_sites_in_the_perfect_film": 1.13}, "number_over_+0.8_eV": {"here": 1, "at_the_same_sites_in_the_perfect_film": 1}}, "rough_addition_to_the_shifts_beside_the_defect_if_it_were_alone,_with_no_background_or_free_carriers,_as_a_point_charge_in_the_film's_calculated_static_permittivity_eV": -0.2, "mean_seconds_for_one_hole_on_16_vCPUs,_with_the_last_two_starting_from_r²SCAN's_orbitals": {"the start in PBEsol": 254, "r²SCAN": 422, "LAK": 512, "HSE06": 2694}, "run_times": ["r²SCAN ground state, with core levels and field gradients, in VASP, 2 runs (168 to 169 atoms): 729 to 1,881 s each on 16 vCPUs (AMD EPYC, Intel Xeon).", "single points with a core hole in r²SCAN, then LAK, then HSE06, in VASP, 2 runs (169 atoms): 3,881 to 3,887 s each on 16 vCPUs (AMD EPYC).", "LAK ground state, with core levels and field gradients, in VASP (169 atoms): 792 s on 16 vCPUs (Intel Xeon).", "HSE06 ground state, with core levels and field gradients, in VASP (169 atoms): 1,975 s on 16 vCPUs (Intel Xeon)."]}